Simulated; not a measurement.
{"formula": "Sr3Ge2B6O16", "space_group": "P-1", "property": "band gap under pressure", "method": {"name": "r²SCAN, from cells of slightly less and more volume with the shape and atoms relaxed, at 0 K", "program": "dft", "known_error": "In our tests of r²SCAN on nine mostly stiff crystals without moments, the gap's dE/d ln V was on average 1.0 eV from the measured one and its dE/dP 7 meV per GPa, though a soft crystal's error per GPa can be many times that."}, "notes": ["The remaining notes are on the crystal's structure and ground state.", "The gap in r²SCAN is typically 20 to 30% too narrow, by our tests."], "structure": {"cell": {"a": 5.005, "b": 7.343, "c": 8.483, "alpha": 76.49, "beta": 77.2, "gamma": 89.74}, "sites": [["Sr", "1a", 0, 0, 0], ["Sr", "2i", 0.0967, 0.593, 0.7575], ["Ge", "2i", 0.2991, 0.1856, 0.553], ["B", "2i", 0.2707, 0.7422, 0.3042], ["B", "2i", 0.46, 0.3117, 0.9606], ["B", "2i", 0.4611, 0.0903, 0.2409], ["O", "2i", 0.0293, 0.3074, 0.6406], ["O", "2i", 0.1869, 0.3216, 0.9883], ["O", "2i", 0.266, 0.1827, 0.3535], ["O", "2i", 0.2935, 0.9639, 0.6885], ["O", "2i", 0.3312, 0.9347, 0.2043], ["O", "2i", 0.3748, 0.6112, 0.1974], ["O", "2i", 0.3871, 0.704, 0.454], ["O", "2i", 0.409, 0.7719, 0.9147]], "relaxed_in": "r²SCAN", "starting_structure": "a measured one from the Crystallography Open Database"}, "values": {"gap_slope_with_pressure_meV_per_GPa": 55.5, "gap_slope_with_log_volume_eV": -4.96, "least_direct_gap_slope_with_log_volume_eV": -5.01, "hydrostatic_bulk_modulus_GPa": 89.3}, "ground_state": {"method": "r²SCAN", "program": "dft", "energy_above_hull_meV_per_atom": 0, "band_gap_eV": 5.37, "magnetic_order": "none"}, "notes_on_the_results": {"notes": ["With 2% less and more volume (steps of 0.02 in ln V), and the shape and atoms relaxed, the pressure changes by +1.88 and −1.69 GPa, which is a bulk modulus of 89.3 GPa. Each 1% of volume changes a by 0.27%, b by 0.47% and c by 0.21%, and the angles too.", "The r²SCAN gap changes by +99 meV when squeezed and by −99 meV when stretched, so dE/d ln V is −4.96 eV and dE/dP is 55.5 meV per GPa.", "The least direct gap changes by +100 meV when squeezed and by −101 meV when stretched, so its dE/d ln V is −5.01 eV and its dE/dP is 56.1 meV per GPa."]}, "run_times": {"this_property": ["r²SCAN relaxation in a fixed cell, 9 runs (27 atoms, 140 k-points): from 32 s to 72 s (both of those: 4 steps) on 16 vCPUs, summing to 7.0 min.", "r²SCAN single point with band energies, 3 runs (27 atoms, bands at 75 k-points): from 13 s (36 k-points) to 15 s (40 k-points) on 16 vCPUs (AMD EPYC), summing to 42 s.", "Together these used 2.1 vCPU-hours."]}}